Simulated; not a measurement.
{"formula": "Cs2Sb", "space_group": "Pnma", "property": "relaxed structure and ground state", "method": {"name": "optB88-vdW", "program": "VASP 6.6.1", "in_general": "The crystal is relaxed with density functional theory in VASP, a plane-wave PAW code, using optB88-vdW, a nonlocal van der Waals functional, with spin. DFT starts from a learned potential's guess (PET-MAD or PET-OMat) where that lies near the starting structure, and from the starting structure too where the guess goes far. A few collinear magnetic orders are tried wherever a moment survives, and the relaxation keeps the starting symmetry unless such an order lowers it. All this is at 0 K, for perfectly ordered crystals, without zero-point energy, spin–orbit coupling or a Hubbard U. VASP gives the energies, forces and stresses, and our own optimiser moves the atoms and the cell, with the stress corrected for the finite cutoff."}, "values": {"volume_Å3_per_atom": 47.5, "density_g_per_cm3": 4.52, "formation_energy_eV_per_atom": -0.545, "band_gap_eV": 0.3, "least_direct_gap_eV": 0.42, "magnetic_order": "none"}, "structure": {"cell": {"a": 16.08, "b": 6.338, "c": 11.185}, "sites": [["Cs", "4c", 0.0016, 0.25, 0.1744], ["Cs", "4c", 0.2019, 0.25, 0.9132], ["Cs", "4c", 0.2519, 0.25, 0.2459], ["Cs", "4c", 0.4398, 0.25, 0.9196], ["Sb", "4c", 0.1661, 0.25, 0.5708], ["Sb", "4c", 0.3496, 0.25, 0.5976]], "relaxed_in": "optB88-vdW", "starting_structure": "a measured one from the Crystallography Open Database", "before_relaxation": {"space_group": "Pnma", "cell": {"a": 15.985, "b": 6.319, "c": 10.995}, "sites": [["Cs", "4c", 0.0065, 0.25, 0.1743], ["Cs", "4c", 0.2044, 0.25, 0.9059], ["Cs", "4c", 0.2561, 0.25, 0.2398], ["Cs", "4c", 0.4393, 0.25, 0.9136], ["Sb", "4c", 0.1618, 0.25, 0.5629], ["Sb", "4c", 0.3436, 0.25, 0.5916]]}}, "measured": ["Measured at an unlisted temperature: a = 15.985 Å, b = 6.319 Å and c = 10.995 Å (Hirschle and Röhr, Zeitschrift für anorganische und allgemeine Chemie 626, 1992, 2000; COD 1526333). The relaxed volume is 2.6% larger. In the measured cell, the relaxed fractional coordinates put every atom within 0.12 Å of its measured place."], "notes_on_the_results": {"notes": ["Relaxed Cs₂Sb: space group Pnma, 24 atoms in the primitive cell, 47.50 Å³ per atom, 4.52 g/cm³", "Neighbours: Cs1 has 3 Sb (1 at 3.90 and 2 at 4.06 Å) and 8 Cs at 4.10 to 4.66 Å. Cs2 has 7 Cs (4 at 3.76 to 3.83 and 3 at 4.35 to 4.66 Å) and 6 Sb (3 at 3.87, 2 at 4.20 and 1 at 4.26 Å). Cs3 has 5 Cs at 3.76 to 4.11 Å and 6 Sb at 3.89 to 4.24 Å. Cs4 has 4 Sb (1 at 3.64, 1 at 3.88 and 2 at 3.97 Å) and 9 Cs at 3.83 to 4.83 Å. Sb1 has 1 Sb at 2.97 Å and 9 Cs at 3.64 to 4.20 Å. Sb2 has 1 Sb at 2.97 Å and 10 Cs at 3.87 to 4.26 Å.", "DFT ends in this structure both from the starting structure and from a learned potential's guess.", "Formation energy: −0.545 eV per atom, from bcc Cs (space group Im-3m) and rhombohedral Sb (space group R-3m).", "Magnetism: no moments survive from a start with parallel spins.", "Band gap (optB88-vdW): 0.30 eV, indirect, from a point near k = (0.36, 0.34, 0) to Γ. The least direct gap is 0.42 eV, at Γ. Here k is in the reciprocal axes of the conventional cell."]}, "run_times": {"this_calculation": ["VASP, optB88-vdW single point, 2 runs (24 atoms, 6 k-points, spin-polarised, light settings): 2.6 to 5.0 min each on 32 vCPUs (AMD EPYC).", "The learned potential PET-OMat, finite-difference Hessian to precondition DFT's relaxation, 3 runs (24 atoms): 8 to 13 s each on 4 vCPUs (AMD EPYC), summing to 31 s.", "VASP, optB88-vdW relaxation, 3 runs (24 atoms): from 16 min (6 k-points, 6 steps) to 30 min (8 k-points, 7 steps) on 32 vCPUs, summing to 65 min.", "VASP, optB88-vdW single point with band energies (24 atoms, 24 k-points, bands at 99 k-points): 45 min on 32 vCPUs (Intel Xeon).", "Together these used 62 vCPU-hours."]}}